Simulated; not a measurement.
{"guest": "Sc", "face": "Al₃Ta(110)", "about": "Sc in place of Al, from the face inwards. That bears on whether it gathers at the face of a growing film of Al3Ta, or is buried in it. The face was cut from the crystal with a = 3.85, c = 8.55 Å, with Al outermost.", "method": "Plane-wave PAW DFT in VASP 6.6.1, with its usual datasets at 450 eV. rev-vdW-DF2 made the structures, from the proposals of the learned potential PET-MAD. RPBE, BEEF-vdW and r²SCAN+rVV10 are single points on those, with all lengths scaled to each one's own lattice. The face is an ideal one, in a small cell with no other defect, and energies are electronic unless they say otherwise. The slab is Al42Ta12, 10.8 Å thick with its lowest 18 atoms held, in a cell of 0.70 nm² by 24.4 Å. Its k-mesh is 3×3 for structures and 4×4 shifted for energies, which are extrapolated from a Gaussian smearing of 0.2 eV, and have a dipole correction. The slab's runs have no spin, and each state was tested for a magnet from one start in rev-vdW-DF2. Against rev-vdW-DF2's, lengths are +0.9% in RPBE, +0.2% in BEEF-vdW, -0.5% in r²SCAN+rVV10. The guest is counted from solid Sc, and the atom that it replaces from solid Al, which needn't be in equilibrium with this compound.", "search": "One Al atom was replaced in each of 4 of its planes, which belong to 2 unlike sublattices. Energies are compared within each. At each site, PET-MAD relaxed 32 starts up to 1.5 Å off the site, and DFT the lowest one or two that stayed within 2.4 Å of it and left the other atoms on theirs. Any structure in which whole planes of the film had slid was set aside, even if lower, since these values are for the unfaulted film. The guest may be lower between the atoms, on top of the face, or where a neighbour has filled the site, none of which is sought here, and nor is any barrier.", "known_errors": ["Our check against measurements, mostly quoted ones, had only lone atoms in pure metals, with no halogen and only two on a lattice site. It added the interstitials' zero-point energies. For the deepest H's energy against the enthalpy of solution in the bulk, in 14 cases (H), rev-vdW-DF2 was off by a mean 0.11 eV (24% of their mean size), and by 21% in the changes between them, which met our mark. The first figure is 42% in RPBE, 52% in BEEF-vdW and 23% in r²SCAN+rVV10. For the face's state against the deepest, beside the enthalpy of segregation, in 15 cases (C, S, Si and H), rev-vdW-DF2 was off by a mean 0.29 eV (23% of their mean size), and by 56% in the changes between them, which missed our mark. The first figure is 25% in RPBE, 25% in BEEF-vdW and 30% in r²SCAN+rVV10. Those on a lattice site were off by 0.70 eV (50%) and 0.75 eV (79%), against measurements that we had marked beforehand as weak.", "In random samples, the differences between a case's states and tops moved by a mean 0.01 eV (1% of their mean size) and at most 0.10 eV, in 174 cases, with two more k-points each way in rev-vdW-DF2. Lone atoms' formation energies then moved by a mean 0.01 eV (1% of their mean size) and at most 0.14 eV, in 171 cases. The Bader charges' grid wasn't tested.", "Our DFT code, a second code with its own datasets, differed on the energies between states and tops by a mean 0.02 eV (1% of their mean size) and at most 0.14 eV, in 122 cases, and in r²SCAN+rVV10 by a mean 0.02 eV (1% of their mean size) and at most 0.15 eV, in 122 cases. It didn't repeat the formation energies.", "On lattice sites, a larger slab moved those differences in rev-vdW-DF2 by a mean 0.11 eV (13% of their mean size) and at most 0.53 eV, in 18 cases, and the formation energies by a mean 0.09 eV (5% of their mean size) and at most 0.59 eV, in 20 cases.", "Between the atoms, a larger slab moved those differences in rev-vdW-DF2 by a mean 0.08 eV (4% of their mean size) and at most 0.37 eV, in 9 cases, and the formation energies by a mean 0.05 eV (4% of their mean size) and at most 0.20 eV, in 9 cases.", "With three times the starts, on the same potential, 1 of 119 states and 1 of 15 tops were new or over 0.05 eV lower."], "sites": [{"site_under_the_outermost_atoms_Å": 0.0, "sublattice": "A", "the_guest_lies": "in the site", "formation_energy_eV": {"rev-vdW-DF2": 0.4, "RPBE": 0.36, "BEEF-vdW": 0.35, "r²SCAN+rVV10": 0.43, "range": "0.08 eV, 21% of their mean size", "signs": "agree"}, "energy_over_that_at_5.3_Å_eV": {"rev-vdW-DF2": -0.58, "RPBE": -0.68, "BEEF-vdW": -0.69, "r²SCAN+rVV10": -0.76, "range": "0.18 eV, 27% of their mean size", "signs": "agree"}, "in_rev-vdW-DF2": {"move_off_the_site_Å": 0.48, "height_over_the_clean_face's_outermost_atoms_Å": 0.48, "nearest_neighbours_Å": {"Al": [2.82, 2.82, 2.94, 2.94, 2.97], "Ta": [3.07, 3.07]}, "bader_charge_e": 1.15, "largest_move_of_a_film_atom_Å": 0.14, "it_and_its_neighbours_Å": "Sc 0.00 0.00 0.48; Al 0.03 -2.78 0.00; Al -0.04 2.78 0.00; Al 2.09 1.37 -1.08; Al -2.09 -1.37 -1.08; Al 0.00 0.00 -2.50; Ta 2.14 -1.36 -1.25; Ta -2.15 1.36 -1.25"}}, {"site_under_the_outermost_atoms_Å": 1.1, "sublattice": "B", "the_guest_lies": "in the site", "formation_energy_eV": {"rev-vdW-DF2": 0.48, "RPBE": 0.56, "BEEF-vdW": 0.54, "r²SCAN+rVV10": 0.66, "range": "0.18 eV, 32% of their mean size", "signs": "agree"}, "energy_over_that_at_4.0_Å_eV": {"rev-vdW-DF2": -0.11, "RPBE": -0.15, "BEEF-vdW": -0.14, "r²SCAN+rVV10": -0.17, "range": "0.06 eV, 42% of their mean size", "signs": "agree"}, "in_rev-vdW-DF2": {"move_off_the_site_Å": 0.1, "height_over_the_clean_face's_outermost_atoms_Å": -1.15, "nearest_neighbours_Å": {"Al": [2.81, 2.81, 2.81, 2.81, 2.93, 2.93, 2.93, 2.93], "Ta": [2.82, 2.82, 2.91]}, "bader_charge_e": 1.15, "largest_move_of_a_film_atom_Å": 0.11, "it_and_its_neighbours_Å": "Sc 0.00 0.00 -1.15; Al -2.12 1.39 0.05; Al -2.12 -1.39 0.05; Al 2.12 1.39 0.05; Al 2.12 -1.39 0.05; Ta 0.00 -2.82 -1.23; Ta 0.00 2.82 -1.23; Ta 0.00 0.00 -4.06; Al -2.13 1.38 -2.62; Al -2.13 -1.38 -2.62; Al 2.13 -1.38 -2.62; Al 2.13 1.38 -2.62"}}, {"site_under_the_outermost_atoms_Å": 4.0, "sublattice": "B", "the_guest_lies": "in the site", "formation_energy_eV": {"rev-vdW-DF2": 0.59, "RPBE": 0.71, "BEEF-vdW": 0.68, "r²SCAN+rVV10": 0.83, "range": "0.24 eV, 34% of their mean size", "signs": "agree"}, "in_rev-vdW-DF2": {"move_off_the_site_Å": 0.06, "height_over_the_clean_face's_outermost_atoms_Å": -3.91, "nearest_neighbours_Å": {"Ta": [2.82, 2.82, 2.84, 2.87], "Al": [2.86, 2.86, 2.86, 2.86, 2.9, 2.9, 2.9, 2.9]}, "bader_charge_e": 1.09, "largest_move_of_a_film_atom_Å": 0.22, "it_and_its_neighbours_Å": "Sc 0.00 0.00 -3.91; Ta 0.00 -2.82 -3.96; Ta 0.00 2.82 -3.96; Ta 0.00 0.00 -6.75; Al 2.11 -1.38 -2.57; Al -2.11 1.38 -2.57; Al 2.11 1.38 -2.57; Al -2.11 -1.38 -2.57; Ta 0.00 0.00 -1.04; Al 2.12 -1.37 -5.33; Al 2.12 1.37 -5.33; Al -2.12 -1.37 -5.33; Al -2.12 1.37 -5.33"}}, {"site_under_the_outermost_atoms_Å": 5.3, "sublattice": "A", "the_guest_lies": "in the site", "formation_energy_eV": {"rev-vdW-DF2": 0.98, "RPBE": 1.04, "BEEF-vdW": 1.04, "r²SCAN+rVV10": 1.19, "range": "0.21 eV, 20% of their mean size", "signs": "agree"}, "in_rev-vdW-DF2": {"move_off_the_site_Å": 0.06, "height_over_the_clean_face's_outermost_atoms_Å": -5.28, "nearest_neighbours_Å": {"Al": [2.76, 2.77, 2.77, 2.78, 2.88, 2.88, 2.89, 2.89], "Ta": [2.89, 2.89, 2.91, 2.91]}, "bader_charge_e": 1.18, "largest_move_of_a_film_atom_Å": 0.12, "it_and_its_neighbours_Å": "Sc 0.00 0.00 -5.28; Al 0.00 0.00 -2.52; Al 0.00 -2.77 -5.33; Al 0.00 2.77 -5.33; Al 0.00 0.00 -8.07; Al -2.16 -1.36 -3.94; Al 2.16 1.36 -3.94; Al -2.14 1.36 -6.67; Al 2.14 -1.36 -6.67; Ta 2.15 -1.37 -3.92; Ta -2.15 1.37 -3.92; Ta 2.15 1.38 -6.68; Ta -2.15 -1.38 -6.68"}}], "run_times": ["rev-vdW-DF2 single points on a crystal at several volumes in VASP, 3 runs (1 to 4 atoms): 364 to 444 s each on 16 vCPUs (AMD EPYC).", "RPBE single points on a crystal at several volumes in VASP, 3 runs (1 to 4 atoms): 19 to 73 s each on 16 vCPUs (AMD EPYC).", "BEEF-vdW single points on a crystal at several volumes in VASP, 3 runs (1 to 4 atoms): 347 to 589 s each on 16 vCPUs (AMD EPYC).", "r²SCAN+rVV10 single points on a crystal at several volumes in VASP, 3 runs (1 to 4 atoms): 100 to 232 s each on 16 vCPUs (AMD EPYC).", "a search with the learned potential PET-MAD, 5 runs (54 atoms): 43 to 59 s each on 16 vCPUs (AMD EPYC).", "rev-vdW-DF2 relaxation of a slab in VASP, with the learned potential PET-MAD choosing the steps, 6 runs (54 atoms): 358 to 818 s each on 16 vCPUs (AMD EPYC).", "rev-vdW-DF2 single point on a slab in VASP, with Bader's charges by critic2, 5 runs (54 atoms): 271 to 453 s each on 16 vCPUs (AMD EPYC, Intel Xeon).", "RPBE, BEEF-vdW and r²SCAN+rVV10 single points on a slab in VASP, 5 runs (54 atoms): 963 to 2,067 s each on 16 vCPUs (AMD EPYC, Intel Xeon).", "rev-vdW-DF2 test for spin in VASP, 5 runs (54 atoms): 788 to 2,657 s each on 16 vCPUs (AMD EPYC, Intel Xeon)."]}